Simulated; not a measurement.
{"formula": "Sr2CuAu4Sn3", "space_group": "P-4m2", "property": "Bader charges", "method": {"name": "r²SCAN, with Bader's analysis of the density", "program": "our DFT code", "known_error": "In our tests on over 100 crystals, our DFT code's and VASP's mean charges of an element differed by 0.01 e in the median, and by about 0.3 e at most, in perchlorates, where our DFT code's match a calculation with all the electrons."}, "notes": ["Sites are numbered by element in the order of the structure's list, and are given only where an element's atoms differ by 0.05 e or more.", "A Bader charge is not an oxidation state: in a salt it's usually smaller, and in an alloy it also counts how the atoms share the space.", "Our own script averages the atoms' charges, and gives any maximum of the density on a bond between two like atoms of a non-metal or metalloid to those atoms.", "Electrons between the atoms, as in an electride, count as an atom's unless the density has a maximum there.", "The values leave out spin–orbit coupling."], "structure": {"cell": {"a": 4.692, "c": 10.843}, "sites": [["Sr", "2g", 0, 0.5, 0.2476], ["Cu", "1a", 0, 0, 0], ["Au", "1c", 0.5, 0.5, 0.5], ["Au", "1d", 0, 0, 0.5], ["Au", "2g", 0, 0.5, 0.8814], ["Sn", "1b", 0.5, 0.5, 0], ["Sn", "2g", 0, 0.5, 0.6341]], "relaxed_in": "r²SCAN", "starting_structure": "a calculated one from the Alexandria database"}, "values": {"mean_charges_e": {"Sr": 1.45, "Cu": 0.09, "Au": -1.0, "Sn": 0.33}, "charges_of_unlike_sites_e": {"Au1": -0.87, "Au2": -0.87, "Au3": -1.12}, "mean_basin_volumes_Å3": {"Sr": 20.0, "Cu": 16.9, "Au": 27.8, "Sn": 23.5}}, "ground_state": {"method": "r²SCAN", "program": "our DFT code", "energy_above_hull_meV_per_atom": 30, "magnetic_order": "none"}, "run_times": {"this_property": ["Our DFT code, r²SCAN single point with Bader charges (10 atoms, 384 k-points): 45 s on 4 vCPUs (AMD EPYC)."]}}